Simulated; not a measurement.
{"formula": "Au8In2Sb", "space_group": "C2/m", "property": "optical response and colour of a metal", "method": {"name": "r²SCAN", "program": "dft", "known_error": "In our tests on 21 metals, its reflectance near 633 nm missed the measured one by 4 percentage points in the median, but by 19 to 28 in copper, TiN and AuAl₂, and in an earlier test by 38 in VN."}, "notes": ["The spectrum is that of independent particles, without local fields or spin–orbit coupling. The free electrons' damping isn't calculated, but taken as 0.1 eV. The transitions between bands are smeared by 0.1 eV, and their lifetimes, which would smooth peaks and dips, are left out.", "A reflectance is a flat surface's at normal incidence, and the colour is that of its mirror reflection in daylight. They and ε are means over polarisations. The film is free-standing and has that mean ε, and the sunlight is AM1.5G. The sphere is far smaller than the wavelength, and a value for a range is a mean over photon energy.", "r²SCAN puts the filled d bands of Au too high, so any transitions from them begin too low, in a true metal by some tenths of an eV.", "The lowest plasmon is taken as the first energy at which ε₁ rises through zero with an ε₂ under 2, or under 5 if that zero is sharp."], "structure": {"cell": {"a": 6.947, "b": 12.976, "c": 5.38, "beta": 113.41}, "sites": [["Au", "4g", 0, 0.2272, 0], ["Au", "4i", 0.4347, 0, 0.224], ["Au", "8j", 0.2051, 0.1167, 0.7128], ["In", "4h", 0, 0.3051, 0.5], ["Sb", "2a", 0, 0, 0]], "relaxed_in": "r²SCAN", "starting_structure": "a calculated one from the Alexandria database"}, "values": {"unscreened_plasma_energy_of_free_electrons_eV": 5.0, "least_unscreened_plasma_energy_over_polarisations_eV": 4.82, "polarisation_of_plasmon_and_onset": "none, as they are those of the mean ε", "lowest_plasmon_eV": null, "interband_onset_eV": null, "reflectance_percent": {"450 nm": 68, "550 nm": 72, "633 nm": 72, "650 nm": 72}, "permittivity_at_633_nm": {"ε1": -17, "ε2": 22}, "interband_ε2": {"0.5 eV": 117, "0.75 eV": 73, "1 eV": 53, "1.25 eV": 43, "1.5 eV": 33, "2 eV": 20, "3 eV": 8.1, "5 eV": 4.8}, "plasmonic_quality_−ε1/ε2_at_633_nm": 0.78, "colour_CIELAB": {"L*": 88, "a*": -1, "b*": 3, "C*": 3}, "sunlight_absorbed_by_an_opaque_piece_percent": 27, "daylight_through_a_10_nm_film_percent": 21, "width_of_hyperbolic_range_eV": 0.0, "absorption_of_a_small_sphere_in_water_um2_per_um3": {"400 to 700 nm": 15, "700 to 1350 nm": 3.1}, "mean_interband_ε2_from_800_to_2500_nm": 59}, "ground_state": {"method": "r²SCAN", "program": "dft", "energy_above_hull_meV_per_atom": 78, "magnetic_order": "none"}, "notes_on_the_results": {"notes": ["The free electrons' plasma energy is 5.00 eV (5.2 at 34° from c, 5.0 along b and 4.8 at 10° from a). The mean ε₁ first rises through zero at 10.15 eV, but with an ε₂ of 2.0 that is too damped to count as a plasmon. With such a loss a zero counts only if its width is under a fifth of its energy, and this one's width is 8.80 eV. The mean ε has no plasmon up to 22 eV.", "The mean ε₂ of the transitions between bands is already over 1 at 0.3 eV, the lowest energy that is looked at, so no onset is given.", "At 633 nm, depending on the polarisation, the reflectance runs from 69 to 75%, a contrast of 6 points.", "The absorption of a small sphere of it in water has no strong, clear peak between 0.5 and 5 eV, but rises to 91 μm² per μm³ by 5 eV. The sphere's plasmon needs ε₁ near −3.5 and a small ε₂.", "From 7.77 eV to 8 eV, the highest that is looked at, ε₁ is negative for one polarisation and positive for another. But to count as hyperbolic it has to be larger in size than ε₂ in both, and no such range is 0.05 eV wide. Within that stretch it comes nearest at 7.92 eV, where ε is −0.72 + 3.0i at 11° from a and 0.04 + 3.2i at 34° from c."]}, "run_times": {"this_property": ["r²SCAN single point with independent-particle optics (11 atoms, 280 k-points, 140-point k-mesh for the optics, 162 bands, k·p interpolation between the k-points): 63 s on 16 vCPUs (Intel Xeon)."]}}